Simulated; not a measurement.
{"formula": "DyPtSb", "space_group": "F-43m", "property": "point defect", "of": {"defect": "Dy vacancy"}, "method": {"name": "HSE06 supercell at one k-point, with the atoms held where r²SCAN left them after a search in PBEsol, and corrected for its size", "program": "VASP 6.6.1, with our DFT code for the band gap and the permittivities, our DFT code for the step to the valence-band top, and pydefect 0.10.1 for the correction", "known_error": "This sort of defect wasn't checked systematically, but donors' levels deeper than 0.1 eV were 0.3 eV from measured ones on average, and anion vacancies' 0.5 eV. Any check of this hybrid's levels against measurement, here or in the notes, used r²SCAN's step from the supercell's highest filled level to the valence-band top. None was repeated with the hybrid's own step, which is used here. That step is calculated in our DFT code, and is taken to be the same in VASP."}, "notes": ["This method can miss carriers that trap themselves on low-spin Co in its oxides, so it may miss one on Pt here, and a shallow level may in truth be deep.", "A shallow level's depth isn't the hybrid's own, since the model takes its mass and permittivity from the study in r²SCAN.", "The remaining notes are on the crystal's structure and ground state.", "Dy is calculated as trivalent, with its 4f electrons held in the core, so their moment and levels are left out. Its PAW file is pslibrary's, regenerated with an added f projector that was set by agreement with VASP.", "The ground state's band edges weren't searched for again with spin–orbit coupling, so its gap with that may be too wide. The ground state's two gaps alone don't show whether spin–orbit coupling has inverted the bands.", "With spin–orbit coupling a gap in r²SCAN is usually too narrow, unless the bands are inverted, so it needn't be nearer the real one than the gap without.", "The ground state's values with spin–orbit coupling are our DFT code's without it, plus the changes that VASP finds in r²SCAN, since our DFT code can't add it with our PAW files that hold 4f electrons in the core."], "caution": "Some of these results are doubtful; see the notes after them.", "values": {"host_band_gap_eV": 0.77, "stable_charges": [0, -1, -2, -3], "transition_levels": [{"charges": "0/-1", "above_valence_band_eV": 0.01, "below_conduction_band_eV": 0.76, "kind": "shallow acceptor"}, {"charges": "-1/-2", "above_valence_band_eV": 0.05, "below_conduction_band_eV": 0.73, "kind": "shallow acceptor"}, {"charges": "-2/-3", "above_valence_band_eV": 0.1, "below_conduction_band_eV": 0.67, "kind": "shallow acceptor"}]}, "structure": {"cell": {"a": 6.568}, "sites": [["Dy", "4a", 0, 0, 0], ["Pt", "4c", 0.25, 0.25, 0.25], ["Sb", "4b", 0.5, 0.5, 0.5]], "relaxed_in": "r²SCAN", "starting_structure": "a calculated one from the Materials Project"}, "ground_state": {"method": "r²SCAN", "program": "our DFT code", "energy_above_hull_meV_per_atom": 0, "magnetic_order_without_4f_moments": "none"}, "notes_on_the_results": {"notes": ["Charges from +3 to −3 were calculated, in a supercell of 48 atoms whose images lie 11.4 Å apart. There, at one mean-value k-point, away from Γ, VASP relaxed 17 defect structures with PBEsol, and then, with r²SCAN, the best at each charge that the defect held. A relaxation stops, often at its first step in the second functional, once it is predicted to gain under 4 meV more in the first or 8 meV in the second, and that gain is counted. One that runs out of steps may have up to 50 meV left. The size correction (after Kumagai and Oba) uses a static permittivity of 19.4. Across a direct gap of only 0.44 eV that permittivity may be too large, and so the correction too small.", "VASP then ran HSE06 on four of the defect's structures and on the perfect cell, with the atoms held. Those are the states that were stable in r²SCAN or might become so, and the hybrid hasn't tested any other charge. The valence-band top is the perfect cell's highest level, moved by HSE06's own step from its k-point to the true top, and the gap of 0.8 eV is HSE06's by our DFT code. These values leave out spin–orbit coupling, which narrows the ground state's gap by 0.24 eV. The 4f electrons of Dy are held in the core, so any band edge, level or trapping that they would bring is left out. The step from the perfect cell's highest filled level to the valence-band top is 0.64 eV, by two HSE06 runs in our DFT code on r²SCAN's structures: the perfect supercell at its one k-point, and the crystal's own cell on a k-mesh. Having only one k-point shifts that level, usually downwards through the exact exchange, and counting the step from it cancels that error.", "As the Fermi level rises through the gap, the defect's charge goes from 0 to −1, then −2, then −3. (0/−1) is shallow: no deeper state of its hole was found, and a hydrogen-like model with a calculated band mass of 0.32 free-electron masses binds it by roughly 0.012 eV. (−1/−2) is shallow: no deeper state of its hole was found, and a hydrogen-like model with a calculated band mass of 0.32 free-electron masses binds it by roughly 0.047 eV. (−2/−3) is shallow: no deeper state of its hole was found, and a hydrogen-like model with a calculated band mass of 0.32 free-electron masses binds it by roughly 0.1 eV. No positive state was found to be stable in the gap.", "Counting from the valence-band top, the study from r²SCAN's energies, in the same gap, has (0/−1) shallow, about 0.012 eV from the valence-band top by a hydrogen-like model; (−1/−2) shallow, about 0.047 eV from the valence-band top by a hydrogen-like model; (−2/−3) shallow, about 0.1 eV from the valence-band top by a hydrogen-like model.", "At a charge of −3, its 4 nearest Pt (at first 2.84 Å away) move about 0.1 Å outwards, and its 6 nearest Sb (at first 3.28 Å away) move about 0.1 Å inwards.", "The remaining notes are on the crystal's structure and ground state.", "Without spin–orbit coupling, a narrow gap in r²SCAN of a compound of Sb, Te, Hg or Tl can be too wide as well as too narrow."]}, "run_times": {"this_property": ["Our DFT code, r²SCAN single point (3 atoms, 5×5×5 k-mesh): 4 s on 4 vCPUs (AMD EPYC).", "Our DFT code, HSE06 single point (3 atoms, 6×6×6 k-mesh): 10 s on 16 vCPUs (AMD EPYC).", "Our DFT code, r²SCAN single point with band energies (3 atoms, 7×7×7 k-mesh, bands at 4 k-points): 5 s on 4 vCPUs (AMD EPYC).", "Our DFT code, r²SCAN DFPT Γ-point phonons, permittivity and Born charges with their ground state (3 atoms, 8×8×8 k-mesh, 10×10×10 non-uniform k-mesh for the field's response in a reduced basis): 2.3 min on 4 vCPUs (AMD EPYC).", "pydefect, finite-size charge corrections, 24 runs: 1 to 3 s each on 4 vCPUs (AMD EPYC), summing to 47 s.", "Our DFT code, HSE06 single point of the perfect supercell for the step to the valence-band top (48 atoms, 1 k-point): 40 s on 16 vCPUs (Intel Xeon).", "Our DFT code, HSE06 single point with band edges for the step to the valence-band top (3 atoms, 392 k-points): 28 s on 16 vCPUs (Intel Xeon).", "Its runs, timed or not, include those on the perfect crystal, and the semilocal search for the defect's structures."]}}